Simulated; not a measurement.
{"formula": "CsTlZn2Cl6", "space_group": "C2/c", "property": "orbital make-up of the electronic states", "method": {"name": "r²SCAN+rVV10, with Löwdin's projections of the states", "program": "our DFT code", "known_error": "In our tests on 61 crystals, our DFT code and VASP agreed within 0.05 eV on a centre and 1 point on a share nine times in ten, but another choice of orbitals often changes a share by 10 to 60% of itself, and typically moves a centre by 0.1 eV, or by 0.3 for an early metal's d and 0.7 for a metal's p."}, "notes": ["Our DFT code projects the states on free atoms' orbitals, made orthogonal by Löwdin's method, and our own script averages over energy, so counts and shares are approximate.", "A shell's centre is the mean energy of the middle 80% of its filled states, over all its element's atoms, and its marks are the means around their 10% and 90% points. Its count includes its share of the bonds, so a formally empty shell has one too.", "In our tests against measurement (in arXiv:1505.05245 and arXiv:2007.11150), r²SCAN put the d states of Zn and Cd 1.6 to 3.2 eV too high.", "Energies are from the valence-band top, and states are counted down to −17 eV. A shell may have gaps between its marks, so its centre is a mean and needn't be a level. Weight in a distant band can pull a mark far out, and the centre too.", "The shares of the highest filled and the lowest empty state are means over any states that are degenerate with them. Those within 0.3 eV can differ, since a flatter band nearby can outweigh that state.", "The empty d shell of Cs isn't projected on, so the other atoms' shares take in part of that weight.", "These states are calculated without spin–orbit coupling, which would split Cs 5p and Tl 6p.", "The remaining notes are on the crystal's structure and ground state.", "Without spin–orbit coupling, the gap in r²SCAN+rVV10 of a halide of Tl or Pb is typically about 10% too narrow.", "With spin–orbit coupling a gap in r²SCAN+rVV10 is usually too narrow, so it needn't be nearer the real one than the gap without."], "caution": "Some of these results are doubtful; see the notes after them.", "values": {"filled_shells": {"Cs 5p": {"electrons_per_atom": 6.0, "centre_eV": -6.73, "lower_mark_eV": -6.8, "upper_mark_eV": -6.5}, "Tl 6s": {"electrons_per_atom": 2.0, "centre_eV": -2.79, "lower_mark_eV": -4.8, "upper_mark_eV": -0.2}, "Tl 6p": {"electrons_per_atom": 0.7, "centre_eV": null, "lower_mark_eV": null, "upper_mark_eV": -1.4}, "Zn 3d": {"electrons_per_atom": 10.0, "centre_eV": -5.61, "lower_mark_eV": -6.0, "upper_mark_eV": -4.2}, "Cl 3p": {"electrons_per_atom": 5.7, "centre_eV": -2.02, "lower_mark_eV": -4.5, "upper_mark_eV": -1.0}}, "shares_within_0.3_eV_of_the_valence_band_top_percent": {"Cl 3p": 65, "Tl 6s": 31, "Zn 3d": 2, "the rest": 2}, "shares_within_0.3_eV_of_the_conduction_band_bottom_percent": {"Tl 6p": 42, "Cl 3p": 10, "Tl 6s": 1, "the rest": 47}, "shares_of_the_highest_filled_state_percent": {"Cl 3p": 67, "Tl 6s": 29, "Zn 3d": 2, "the rest": 2}, "shares_of_the_lowest_empty_state_percent": {"Tl 6p": 60, "Cl 3p": 7, "the rest": 33}}, "structure": {"cell": {"a": 13.775, "b": 13.516, "c": 6.812, "beta": 100.24}, "sites": [["Cs", "4e", 0, 0.186, 0.25], ["Tl", "4e", 0, 0.6067, 0.25], ["Zn", "8f", 0.2185, 0.0879, 0.7599], ["Cl", "8f", 0.1185, 0.4165, 0.195], ["Cl", "8f", 0.1443, 0.0211, 0.0106], ["Cl", "8f", 0.1603, 0.2396, 0.6979]], "relaxed_in": "r²SCAN+rVV10", "starting_structure": "a calculated one from the Alexandria database"}, "ground_state": {"method": "r²SCAN+rVV10", "program": "our DFT code", "energy_above_hull_meV_per_atom": 43, "magnetic_order": "none"}, "notes_on_the_results": {"notes": ["Part of Tl 6p lies far down, among the s bands, which pull its lower mark down to −14.4 eV, and can pull its centre too, which comes out at −5.13 eV, so neither is given as a value.", "The highest energy at which Cs 5p holds most of the states is −6.66 eV, and the next band begins 0.65 eV above that.", "The rest of the states lies in shells that aren't named, such as most elements' outer s, or in no orbital, as between the atoms. At the conduction-band bottom it is so large that the named shells are a poor description. Most metals' empty p shells aren't projected on, so their neighbours' counts and shares take in part of that weight."]}, "run_times": {"this_property": ["Our DFT code, r²SCAN+rVV10 single point with density of states (20 atoms, 36 k-points, 324-point k-mesh for the density of states): 49 s on 16 vCPUs (Intel Xeon)."]}}